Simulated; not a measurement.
{"formula": "C7H12ClCuN5O6", "space_group": "P-1", "property": "refractive index and optical absorption", "method": {"name": "r²SCAN+rVV10 by independent particles, moved to HSE06's gap, without excitons, local fields, phonons or spin–orbit coupling", "program": "dft", "known_error": "We have no test on magnets, and in our tests on 54 other crystals with direct gaps over 1.2 eV, it missed the refractive index measured below the gap by 3% on average."}, "notes": ["In a magnet one shift for all transitions is crude, and those within an ion's own shell, which colour many such crystals, are missing. Local fields, which are strong in a molecule or a molecular ion, would lower the index most along its bonds, and can halve the birefringence, though they hardly changed a carbonate's.", "The onsets share the error of HSE06's gap. In our tests on nine magnetic oxides of copper, HSE06's gap was always wider than the measured one, by 1.4 eV on average.", "The remaining notes are on the crystal's structure and ground state.", "r²SCAN binds monovalent Cu in oxides too weakly against divalent Cu and the metal, by about 0.1 eV for each Cu atom in our test against measurement. So it makes Cu₂O unstable against CuO and Cu, though the real one is stable. r²SCAN binds monovalent Cu in halides too weakly against divalent Cu and the metal, by 0.3 to 0.5 eV for each Cu atom in our tests against measurement. So it makes the real CuCl, CuBr and CuI unstable, and halides with less Cu too stable.", "Without a U, the gap in r²SCAN+rVV10 of a compound with moments on an open d shell can be several times too narrow.", "r²SCAN+rVV10 can choose the wrong magnetic order, or give one to a crystal that really has none."], "caution": "The crystal's structure or ground state is in some doubt; see the notes after the results.", "structure": {"cell": {"a": 6.747, "b": 9.129, "c": 11.068, "alpha": 107.41, "beta": 103.68, "gamma": 102.75}, "sites": [["Cu", "2i", 0.2031, 0.1609, 0.231], ["C", "2i", 0.0311, 0.1834, 0.9339], ["C", "2i", 0.0283, 0.687, 0.4408], ["C", "2i", 0.0749, 0.2463, 0.4657], ["C", "2i", 0.1769, 0.345, 0.9466], ["C", "2i", 0.2189, 0.2888, 0.728], ["C", "2i", 0.2567, 0.1935, 0.5107], ["C", "2i", 0.5047, 0.1673, 0.6993], ["O", "2i", -0.0033, 0.938, 0.1672], ["O", "2i", 0.0495, 0.815, 0.9742], ["O", "2i", 0.1313, 0.7269, 0.7137], ["O", "2i", 0.3503, 0.133, 0.4362], ["O", "2i", 0.3736, 0.0727, 0.1222], ["O", "2i", 0.3813, 0.7059, 0.9445], ["N", "2i", 0.024, 0.2346, 0.3378], ["N", "2i", 0.0475, 0.3318, 0.6876], ["N", "2i", 0.1953, 0.639, 0.4781], ["N", "2i", 0.3038, 0.3228, 0.8586], ["N", "2i", 0.3194, 0.214, 0.6451], ["H", "2i", 0.0757, 0.4173, 0.9225], ["H", "2i", 0.2604, 0.6546, 0.5752], ["H", "2i", 0.2589, 0.5855, 0.4088], ["H", "2i", 0.2823, 0.4079, 0.0501], ["H", "2i", 0.2419, 0.7252, 0.9333], ["H", "2i", 0.2644, -0.0192, 0.0445], ["H", "2i", 0.3651, 0.6244, 0.86], ["H", "2i", 0.4342, 0.2909, 0.8945], ["H", "2i", 0.3603, 0.7248, 0.2337], ["H", "2i", 0.4611, 0.1467, 0.0917], ["H", "2i", 0.463, 0.0878, 0.7522], ["H", "2i", 0.4499, 0.8973, 0.3837], ["Cl", "2i", 0.4278, 0.4193, 0.2977]], "relaxed_in": "r²SCAN+rVV10", "starting_structure": "a measured one from the Crystallography Open Database"}, "values": {"refractive_index_at_long_wavelengths": 1.76, "electronic_permittivity": 3.11, "refractive_index_at_589_nm": 1.82, "refractive_index_at_589_nm_by_polarisation": {"at 37° from b": 1.61, "at 21° from a": 1.86, "at 16° from c": 1.97}, "birefringence_at_long_wavelengths": 0.312, "birefringence_at_589_nm": 0.369, "abbe_number": 16, "onset_of_direct_absorption_at_1_per_μm_eV": 3.24, "onset_above_band_gap_eV": 0.0, "onset_of_direct_absorption_at_10_per_μm_eV": 4.0, "direct_absorption_at_589_nm_per_μm": 0, "efficiency_of_an_ideal_solar_cell_0.5_μm_thick_by_direct_absorption_percent": 1.5}, "ground_state": {"method": "r²SCAN+rVV10", "program": "dft", "energy_above_hull_meV_per_atom": 198, "magnetic_order": "ferromagnetic", "kind_of_order_is_decided_in_this_method": false}, "notes_on_the_results": {"notes": ["Every transition is moved up by 1.53 eV, which makes the least direct gap 3.24 eV, as in HSE06. That is also its band gap.", "The transition across r²SCAN+rVV10's least direct gap, at Γ, is weak: its Kane energy 2|p|²/m is 0.04 eV, as a mean over polarisations. The first transition at that point whose mean Kane energy is 1 eV or more lies 1.38 eV higher.", "Some polarisation reaches 1 per μm at 3.24 eV, and at 3.35 eV all of them do, a spread of 0.11 eV. The first polarisation lies at 36° from a and the last at 59° from c, 76° apart.", "Up to 10 eV, the mean ε₂, smoothed by 0.1 eV, has 5 peaks, of which the lowest in energy and the most prominent are 0.47 at 3.3 eV, 4.5 at 4.5 eV, 2.9 at 7.0 eV and 1.3 at 8.9 eV.", "The remaining notes are on the crystal's structure and ground state.", "The magnetic order is undecided, since the lowest states are too close to rank with confidence."]}, "run_times": {"this_property": ["HSE06 single point with band energies (64 atoms, 12 k-points, bands at 7 k-points, spin-polarised): 2.1 min on 32 vCPUs (Intel Xeon).", "r²SCAN+rVV10 single point with independent-particle optics (64 atoms, 72 k-points, 36-point k-mesh for the optics, 277 bands, k·p interpolation between the k-points, spin-polarised): 86 s on 16 vCPUs (AMD EPYC).", "r²SCAN+rVV10 single point with independent-particle optics (64 atoms, 72 k-points, 1 k-point for the optics, 82 empty bands, spin-polarised): 4.7 min on 16 vCPUs (Intel Xeon).", "Together these used 2.8 vCPU-hours."]}}